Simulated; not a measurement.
{"formula": "CsSb", "space_group": "P2_1/c", "property": "spin–orbit splittings at the band edges", "method": {"name": "r²SCAN with spin–orbit coupling", "program": "dft", "known_error": "In our tests on 11 semiconductors with no atom heavier than tellurium, r²SCAN's split-off energies were typically 5% under the measured ones (in Carrier and Wei, arXiv:cond-mat/0403409), while its gaps are usually too narrow, and its spin splittings have had only one test against measurement (Sakano et al., arXiv:1205.3005)."}, "notes": ["The bands, and so the gap, were made self-consistent with spin–orbit coupling, with no atom moved.", "The crystal has an inversion, which with time reversal keeps every level twofold, so no band's spins are split.", "The remaining notes are on the crystal's structure and ground state.", "Without spin–orbit coupling, a narrow gap in r²SCAN+rVV10 of a compound of Sb, Te, Hg or Tl can be too wide as well as too narrow."], "structure": {"cell": {"a": 15.147, "b": 7.346, "c": 14.289, "beta": 114.04}, "sites": [["Cs", "4e", 0.1082, 0.1946, 0.4765], ["Cs", "4e", 0.1607, 0.5848, 0.6816], ["Cs", "4e", 0.3462, 0.6307, 0.0397], ["Cs", "4e", 0.3756, 0.137, 0.8675], ["Sb", "4e", 0.0697, 0.6975, 0.3688], ["Sb", "4e", 0.0939, 0.0725, 0.7344], ["Sb", "4e", 0.4038, 0.1114, 0.1501], ["Sb", "4e", 0.4346, 0.6548, 0.8085]], "relaxed_in": "r²SCAN+rVV10", "starting_structure": "a measured one from the Crystallography Open Database"}, "values": {"r²SCAN_gap_without_the_coupling_eV": 0.78, "r²SCAN_gap_with_the_coupling_eV": 0.76, "valence_top_at": "Γ", "conduction_bottom_at": "Γ", "valence_spin_splitting_meV": 0, "valence_spin_splitting_coefficient_α_eV_Å": 0, "conduction_spin_splitting_meV": 0, "conduction_spin_splitting_coefficient_α_eV_Å": 0}, "measured": ["Measured on CsSb (P212121): band gap 0.8 eV."], "ground_state": {"method": "r²SCAN+rVV10", "program": "dft", "energy_above_hull_meV_per_atom": 0, "magnetic_order": "none"}, "notes_on_the_results": {"notes": ["Without the coupling, neither edge is a threefold level that lies clear of the other bands, so no split-off energy is given."]}, "run_times": {"this_property": ["r²SCAN single point (32 atoms, 9 k-points): 31 s on 4 vCPUs (Intel Xeon).", "r²SCAN single point (32 atoms, 32 k-points): 24 s on 16 vCPUs (Intel Xeon).", "r²SCAN single point with band energies, 2 runs (32 atoms, 24 k-points): 10 s (bands at 5 k-points) and 34 s (bands at 55 k-points) on 16 vCPUs (AMD EPYC).", "r²SCAN+SOC single point with band energies (32 atoms, 12 k-points, with a search for the band edges over many further k-points): 1.8 min on 16 vCPUs (Intel Xeon).", "Together these used 48 vCPU-minutes."]}}